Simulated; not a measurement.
{"formula": "Li2AgBi3Se6", "space_group": "C2/m", "property": "refractive index and optical absorption", "method": {"name": "r²SCAN with spin–orbit coupling, by independent particles, with the shift that would give HSE06's gap without the coupling, and without excitons, local fields or phonons", "program": "dft", "known_error": "In our tests it missed 15 measured gaps of compounds of Tl, Pb or Bi by 0.4 eV on average, mostly too low, and eight refractive indices were 4% too high."}, "notes": ["Each transition is smeared by 0.1 eV, which limits how well an onset is placed.", "The remaining notes are on the crystal's structure and ground state.", "r²SCAN puts Cu's and Ag's filled d levels too high, so such a compound's gap is typically 0.6 to 1.1 eV too narrow, and can close.", "With spin–orbit coupling a gap in r²SCAN is usually too narrow, so it needn't be nearer the real one than the gap without."], "values": {"refractive_index_at_long_wavelengths": 4.01, "electronic_permittivity": 16.1, "refractive_index_at_589_nm": 4.9, "refractive_index_at_589_nm_by_polarisation": {"along b": 4.71, "at 42° from c": 4.87, "at 29° from a": 5.14}, "birefringence_at_long_wavelengths": 0.253, "birefringence_at_589_nm": 0.43, "abbe_number": null, "onset_of_direct_absorption_at_1_per_μm_eV": 0.98, "onset_above_band_gap_eV": 0.38, "onset_of_direct_absorption_at_10_per_μm_eV": 1.51, "direct_absorption_at_589_nm_per_μm": 36, "efficiency_of_an_ideal_solar_cell_0.5_μm_thick_by_direct_absorption_percent": 14.7}, "structure": {"cell": {"a": 17.895, "b": 4.133, "c": 8.149, "beta": 102.08}, "sites": [["Li", "4i", 0.3341, 0, 0.6678], ["Ag", "2a", 0, 0, 0], ["Bi", "2c", 0, 0, 0.5], ["Bi", "4i", 0.3326, 0, 0.1662], ["Se", "4i", 0.1673, 0, 0.0952], ["Se", "4i", 0.169, 0, 0.5792], ["Se", "4i", 0.4951, 0, 0.7562]], "relaxed_in": "r²SCAN", "starting_structure": "a calculated one from the Alexandria database"}, "ground_state": {"method": "r²SCAN", "program": "dft", "energy_above_hull_meV_per_atom": 0, "magnetic_order": "none"}, "notes_on_the_results": {"notes": ["Every transition is moved up by 0.19 eV, which without the coupling would make the least direct gap 1.46 eV, as in HSE06. The coupling narrows r²SCAN's least direct gap by 0.52 eV, to 0.76 eV, which the shift makes 0.95 eV. It narrows r²SCAN's band gap by 0.45 eV, and the same change turns the 1.06 eV in HSE06 into 0.60 eV.", "The polarisations' onsets lie close together: their spread, from where one reaches 1 per μm to where all do, is 0.03 eV.", "Up to 8 eV, the mean ε₂, smoothed by 0.1 eV, has peaks of 22 at 2.5 eV and 3.4 at 6.7 eV.", "Light of 589 nm lies above the direct gap, so the index there is the real part of a complex one, which we haven't tested and which can change fast with the wavelength. The mean index doesn't rise from 656 nm to 486, where it is 4.76 and 4.17, so it has no Abbe number.", "Sunlight (AM1.5G) offers 62.1 mA/cm² above the band gap of 0.60 eV, of which a film 500 nm thick on a mirror, with no reflection at its front, absorbs 48.8 by direct transitions. With only the radiative loss of a perfect absorber with that gap, a film's efficiency would be 14.7%.", "Without the coupling, by the same functional and shift, absorption would reach 1 per μm at 1.71 eV, which is 0.65 eV above its band gap of 1.06 eV; the spread between polarisations would be 0.31 eV; at 589 nm the absorption would be 12 per μm and the index 5.01; a film's efficiency would be 17.4%."]}, "run_times": {"this_property": ["r²SCAN single point (12 atoms, 36 k-points): 13 s on 4 vCPUs (Intel Xeon).", "HSE06 single point with band energies (12 atoms, 64 k-points, bands at 6 k-points): 43 s on 16 vCPUs (Intel Xeon).", "r²SCAN+SOC single point with band energies (12 atoms, 36 k-points, with a search for the band edges over many further k-points): 17 s on 16 vCPUs (Intel Xeon).", "r²SCAN+SOC ground state and band symmetries (12 atoms, 144 k-points): 3.4 min on 16 vCPUs (Intel Xeon).", "r²SCAN+SOC single point with independent-particle optics (12 atoms, 120 k-points, 960-point k-mesh for the optics, 276 bands): 13 min on 16 vCPUs (Intel Xeon).", "r²SCAN single point with independent-particle optics (12 atoms, 120 k-points, 960-point k-mesh for the optics, 138 bands): 42 s on 16 vCPUs (AMD EPYC).", "r²SCAN single point with independent-particle optics (12 atoms, 60 k-points, 30-point k-mesh for the optics, 138 bands, k·p interpolation between the k-points): 92 s on 4 vCPUs (Intel Xeon).", "Together these used 5.0 vCPU-hours."]}}